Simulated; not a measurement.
{"property": "XPS core-level shifts at a defect", "host": "bulk hexagonal BN", "formula": "BN", "space_group": "P6_3/mmc", "defect": "B on a site of N next to an interstitial H", "symbol": "B_N–H_i(-1)", "charge": -1, "series": ["Core-level shifts of the host's atoms around an interstitial guest next to B on a site of N in bulk hexagonal BN"], "method": "Every value is calculated by DFT, and not measured, in the plane-wave PAW program VASP 6.6.1. The cell has 168 sites, on the measured lattice (Wyckoff, Crystal Structures, volume 1, 1963), with one mean-value k-point, a cutoff of 410 eV and the PAW files B_GW, H and N. The start is the lowest state of this charge in an earlier search of many sites, shapes and spins, in r²SCAN and HSE06. Its relaxation is in the meta-GGA r²SCAN, as a closed shell. That state's bonds, charges and core levels are used to choose at most three atoms, within 5.5 Å of the defect. On that structure, r²SCAN, the screened hybrid HSE06 and the GGA PBEsol give each one's binding energy as the difference of two total energies (ΔSCF), without and with a whole core hole. Its electron leaves the cell, the valence electrons relax, and the atoms and the other core electrons are held. The hole has no spin, and there is no spin–orbit coupling. Such an energy holds a constant of the PAW file, so only its shift is given, from a reference in the same supercell. Our own code aligns each cell with the perfect one by its far atoms' core levels, and takes out the potential of a charged defect's images, as Kumagai and Oba's point charges (Phys. Rev. B 89, 195205) in the crystal's calculated static permittivity. Bader charges are from critic2, with the smooth valence density summed in the whole density's basins, so they can differ from all-electron ones. The warm-ups start from neutral atoms' density, which in a charged cell draws a harmless warning from VASP's mixer (BRMIX).", "definitions": "A positive shift is to a higher binding energy. It's that between two peaks of one sample, with one Fermi level, in the limit of few defects. A defect that moves the Fermi level also moves all the peaks together, which isn't counted. A charged defect's own potential is counted, with no screening by free carriers or by a nearby defect of the other sign. The initial-state part is from the Kohn–Sham core level in the ground state, and the screening part is the rest, which is negative where the electrons screen the hole better than at the reference. The final state is the one that an SCF with a closed shell reached, and there are no satellites, widths or intensities. Few atoms lie beside a dilute defect, so a shift doesn't show that its peak could be seen. A small v is a vacancy.", "lab_check": "This method missed its lab check, whose mark was a mean miss of 25%. On 36 shifts of a host's atom with one or two known bonds changed, r²SCAN's mean miss was 0.63 eV, or 56% of the measured shifts' mean size (59% in HSE06 and 52% in PBEsol). Of the 34 that were measured at 0.3 eV or more, it gave 33 the right sign and 1 almost no shift, but it gave the smaller shift of Si–H in silicon the wrong sign. All are lines of O, C, Si, Ge or As, so no metal's line was checked, and none was measured at a lone defect in a bulk crystal. They are of the same bond at a surface, at an interface or in a film, where its strain, screening and charge differ. Our shift was too large in 13 of the 14 where our defect was charged (mostly O–H), and too small in 15 of the 22 where it was neutral. On 6 shifts between two forms of a guest, mostly in heavily doped or implanted samples, r²SCAN's mean miss was 2.55 eV (89%), with every sign right. Most of that miss is from two shifts in SiO₂ between forms of opposite charge, which it made about 2.5 times too large.", "known_error": "In our tests in r²SCAN, a cell about twice as large moved 35 shifts at 16 charged defects by a mean 0.02 eV (1.5% of their mean size) and at most 0.08, and 12 shifts at 6 neutral ones by a mean 0.04 eV (6%) and at most 0.15, at a deep defect in silicon. A cutoff of 600 eV with harder PAW files for the light elements moved 20 shifts by a mean 0.01 eV (0.7%). Like atoms' core levels in the perfect cells differ by up to 0.04 eV, and mostly by under 0.01, so a shift of under 0.1 eV means little. Searching 61 defects again, with three times the random moves, found a lower state at 7 of their 183 stable charges (4%).", "notes": ["H has no core level.", "In our test on one pair of gas molecules, the frozen core of this PAW file for B made the B 1s shift 7% larger than all-electron ΔSCF's in PySCF."], "lines": [{"line": "B 1s", "atom": "B1", "which": "part of the defect itself, on no site of B's own or sharing one", "neighbours_in_r²SCAN": "1 H at 1.21 Å and 3 B at 1.56 to 1.60 Å", "Bader_charge_in_r²SCAN_e": 1.08, "against": "the line of B in the perfect crystal", "shift_eV": {"r²SCAN": -6.98, "HSE06": -7.1, "PBEsol": -6.52}, "agreement_between_methods": "The three methods agree on the sign. They span 0.58 eV, or 8% of their mean size.", "parts_in_r²SCAN_eV": {"initial_state": -6.31, "screening": -0.67}, "alignment_and_images_included_in_r²SCAN_eV": -0.68, "reference_sites_in_r²SCAN": [{"neighbours": "3 N at 1.45 Å", "Bader_charge_e": 2.22}]}, {"line": "N 1s", "atom": "N13", "which": "of the N at and around the defect, the one with the largest initial-state shift, which is on or near a site of its own, 2.6 Å from the nearest part of the defect", "neighbours_in_r²SCAN": "3 B at 1.42 to 1.46 Å", "Bader_charge_in_r²SCAN_e": -2.23, "against": "the line of N in the perfect crystal", "shift_eV": {"r²SCAN": -1.37, "HSE06": -1.38, "PBEsol": -1.33}, "agreement_between_methods": "The three methods agree on the sign. They span 0.05 eV, or 4% of their mean size.", "parts_in_r²SCAN_eV": {"initial_state": -1.3, "screening": -0.07}, "alignment_and_images_included_in_r²SCAN_eV": -0.66, "reference_sites_in_r²SCAN": [{"neighbours": "3 B at 1.45 Å", "Bader_charge_e": -2.22}]}], "structure_in_r²SCAN": {"shape": "One B lies 0.53 Å from a 3-fold site of N, with 1 H at 1.21 Å and 3 B at 1.56 to 1.60 Å. One H lies between the sites, with 1 B at 1.21 Å. Those two atoms are 1.21 Å apart.", "largest_force_eV_per_Å": 0.03, "triplet_above_the_closed_shell_at_this_structure_and_k_point_eV": 3.5, "nearest_and_most_shifted_atoms": {"columns": "atom, x, y and z (Å from the defect's middle), Bader charge (e), and initial-state shift (eV; B 1s and N 1s) from its own site in the perfect crystal, or for one of the defect's own atoms from its reference", "rows": ["B1 0.000 0.441 -0.414 +1.08 -6.31", "H2 0.000 -0.441 0.414 -0.45 –", "B3 -0.001 -1.059 -0.957 +1.22 -2.10", "B4 1.337 1.180 -0.753 +0.97 -2.81", "B5 -1.337 1.180 -0.751 +0.97 -2.81", "N6 -0.004 -1.051 2.603 -2.22 -0.67", "B7 -0.004 0.402 2.546 +2.22 -0.57", "N8 1.278 -1.773 -1.072 -2.22 -1.23", "N9 -1.279 -1.773 -1.071 -2.22 -1.23", "N10 1.285 2.626 -0.982 -2.22 -1.26", "N11 -1.287 2.626 -0.981 -2.22 -1.26", "N12 2.572 0.434 -0.949 -2.23 -1.30", "N13 -2.573 0.434 -0.948 -2.23 -1.30", "B14 1.245 -1.768 2.510 +2.22 -0.56", "B15 -1.253 -1.769 2.511 +2.22 -0.55", "B16 -0.001 3.307 -0.971 +2.21 -0.93"]}, "primitive_cell_Å": ["2.5040 0.0000 0.0000", "-1.2520 2.1685 0.0000", "0.0000 0.0000 6.6610"], "supercell_matrix": [[-2, 3, -1], [-2, 3, 1], [5, 3, -1]], "nearest_image_Å": 12.8}, "run_times": ["r²SCAN relaxation in VASP, with core levels and a triplet's single point (169 atoms): 442 s on 16 vCPUs (AMD EPYC).", "r²SCAN relaxation of the perfect cell in VASP, with core levels (168 atoms): 107 s on 16 vCPUs (AMD EPYC).", "r²SCAN single point in VASP, and its Bader charges in critic2, 2 runs (168 to 169 atoms): 137 to 213 s each on 16 vCPUs (AMD EPYC).", "r²SCAN single points without a core hole and with each, in VASP, from a semilocal warm-up, 3 runs (168 to 169 atoms): 272 to 498 s each on 16 vCPUs (AMD EPYC, Intel Xeon).", "HSE06 single point without a core hole, in VASP, from a semilocal warm-up, 2 runs (168 to 169 atoms): 405 to 569 s each on 16 vCPUs (AMD EPYC, Intel Xeon).", "HSE06 single point with a core hole, in VASP, from a semilocal warm-up, 4 runs (168 to 169 atoms): 355 to 594 s each on 16 vCPUs (AMD EPYC).", "PBEsol single points without a core hole and with each, in VASP, from a semilocal warm-up, 3 runs (168 to 169 atoms): 134 to 212 s each on 16 vCPUs (AMD EPYC).", "PBEsol single point without a core hole, in VASP, from a semilocal warm-up (168 atoms): 57 s on 16 vCPUs (AMD EPYC)."]}